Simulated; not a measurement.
{"series": "recombinative desorption, as the cover of the other sites changes (reaction: Cl* + H* → HCl(g); crystal: Ge; face: (001)-2×1; a guest atom: with one C atom as the first atom's partner in its dimer; at neighbouring atoms of two dimers in one row (Ge–Cl and Ge–H))", "what_changes": "the cover of the other sites", "about": "These values are gathered from the members' own records, and the series may have further members that aren't given here. A pair of members is compared in the methods that have both. The methods disagree on it if two put it in opposite orders, each by more than any stated margin, and it's otherwise too close to tell if one is within that margin. Signs are counted likewise. A percentage is null where the mean size is within the margin. Agreement between methods doesn't show that they're right.", "quantities": [{"quantity": "the reaction energy, in eV", "methods_and_checks": ["Plane-wave PAW DFT on slabs in the DFT code, with no zero-point terms. A learned potential proposed the structures, r²SCAN+rVV10 converged them, and any other method is a single point on those. This sort of step missed our check against measurements. Against 6 measured barriers to the desorption of H₂ from Si, Ge and diamond, and of HCl and HBr from Ge, with zero-point terms added and the lowest of our mechanisms for each, r²SCAN+rVV10 was off by 0.33 eV on average (15% of their mean size), and too high in 4. On the same structures the error was 0.34 eV (15%) in HSE06-D3(BJ), 0.43 eV (19%) in rev-vdW-DF2, 0.49 eV (21%) in RPBE. Of 8 differences over 0.3 eV between those cases, r²SCAN+rVV10 had the right sign in 8, and was off by 0.63 eV (39%) on average. Most of the references rest on desorption peaks with an assumed prefactor, and are uncertain by about 15%. The largest misses, on diamond, are each for one mechanism. RPBE has no dispersion term, so can put a state that dispersion binds, as it does a large adsorbed molecule, far too high. The methods' agreement is therefore also counted without it."], "members": [{"member": "H", "r²SCAN+rVV10": 2.41, "HSE06-D3(BJ)": 2.43, "rev-vdW-DF2": 1.95, "RPBE": 1.66}, {"member": "none", "r²SCAN+rVV10": 1.65, "HSE06-D3(BJ)": 1.54, "rev-vdW-DF2": 1.27, "RPBE": 0.97}], "agreement": {"margin": 0.03, "all methods but RPBE": {"on_each_member's_sign": {"agree": 2, "disagree": 0}, "on_each_pair's_order": {"agree": 1, "disagree": 0}}, "all methods": {"on_each_member's_sign": {"agree": 2, "disagree": 0}, "on_each_pair's_order": {"agree": 1, "disagree": 0}}, "HSE06-D3(BJ) against r²SCAN+rVV10": {"on_each_member's_sign": {"agree": 2, "disagree": 0}, "on_each_pair's_order": {"agree": 1, "disagree": 0}, "mean_difference": -0.045, "mean_absolute_difference_as_percent_of_the_mean_size": 3.2, "mean_absolute_difference_in_changes_between_members_as_percent_of_their_mean_size": 17.1}, "rev-vdW-DF2 against r²SCAN+rVV10": {"on_each_member's_sign": {"agree": 2, "disagree": 0}, "on_each_pair's_order": {"agree": 1, "disagree": 0}, "mean_difference": -0.42, "mean_absolute_difference_as_percent_of_the_mean_size": 20.7, "mean_absolute_difference_in_changes_between_members_as_percent_of_their_mean_size": 10.5}, "RPBE against r²SCAN+rVV10": {"on_each_member's_sign": {"agree": 2, "disagree": 0}, "on_each_pair's_order": {"agree": 1, "disagree": 0}, "mean_difference": -0.715, "mean_absolute_difference_as_percent_of_the_mean_size": 35.2, "mean_absolute_difference_in_changes_between_members_as_percent_of_their_mean_size": 9.2}}}]}